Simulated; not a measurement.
{"formula": "Ba2AlF7", "space_group": "C2/c", "property": "elastic stiffness", "method": {"name": "r²SCAN, from the stresses under strains of about 1% with the atoms relaxed, at 0 K", "program": "dft", "known_error": "In our tests of r²SCAN on semiconductors and insulators without moments, the bulk modulus was typically 6% from the measured one (167 crystals), and the shear modulus 4%, mostly too high (57)."}, "notes": ["The constants are the independent ones, in Voigt's notation, with x along a and y in the plane of a and b.", "The first three moduli are a polycrystal's, as Hill's means of Reuss's and Voigt's bounds, and they give the sound speeds and the Debye temperature. The hydrostatic bulk modulus is a single crystal's, in the limit of zero pressure. The minimum conductivity is Cahill's estimate of what vibrations alone would carry in the same solid fully disordered, at high temperature, and isn't the crystal's.", "An elastically stable crystal can still have unstable vibrations.", "The remaining notes are on the crystal's structure and ground state.", "The gap of a halide in r²SCAN is typically 25 to 35% too narrow, by our tests."], "values": {"bulk_modulus_GPa": 54.2, "shear_modulus_GPa": 17.6, "young_modulus_GPa": 47.7, "poisson_ratio": 0.35, "elastically_stable": true, "elastic_constants_GPa": {"C11": 104, "C12": 37.7, "C13": 30.2, "C22": 64.0, "C23": 54.3, "C33": 80.0, "C44": 21.0, "C55": 17.5, "C66": 20.6, "C15": 4.1, "C25": -6.3, "C35": -3.4, "C46": -6.3}, "density_g_per_cm3": 4.52, "hydrostatic_bulk_modulus_GPa": 53.7, "bulk_modulus_bounds_GPa": [53.7, 54.7], "shear_modulus_bounds_GPa": [15.1, 20.2], "universal_anisotropy_index": 1.7, "bulk_over_shear_modulus": 3.07, "young_moduli_along_x_y_z_GPa": [77.7, 22.5, 33.6], "linear_compressibilities_along_x_y_z_per_TPa": [4.85, 9.21, 4.55], "longitudinal_sound_speed_km_per_s": 4.14, "transverse_sound_speed_km_per_s": 1.97, "mean_sound_speed_km_per_s": 2.22, "debye_temperature_K": 263, "minimum_lattice_thermal_conductivity_W_per_m_K": 0.71}, "structure": {"cell": {"a": 12.154, "b": 8.243, "c": 8.704, "beta": 132.98}, "sites": [["Ba", "8f", 0.1564, 0.1582, 0.218], ["Al", "4e", 0, 0.5865, 0.25], ["F", "4e", 0, 0.375, 0.25], ["F", "8f", 0.0951, 0.2929, 0.7113], ["F", "8f", 0.138, 0.0854, 0.4995], ["F", "8f", 0.1529, 0.4209, 0.028]], "relaxed_in": "r²SCAN", "starting_structure": "a calculated one from the Alexandria database"}, "ground_state": {"method": "r²SCAN", "program": "dft", "energy_above_hull_meV_per_atom": 78, "magnetic_order": "none"}, "run_times": {"this_property": ["r²SCAN relaxation in a fixed cell for the elastic constants, 9 runs (20 atoms, 4×4×4 k-mesh): from 8 s (4 steps) to 42 s (5 steps) on 16 vCPUs, summing to 2.5 min."]}}